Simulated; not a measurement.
{"formula": "NdEuCuS3", "space_group": "Pnma", "property": "Mössbauer parameters", "of": {"nucleus": "151Eu"}, "method": {"name": "r²SCAN", "program": "our DFT code", "known_error": "In our tests its isomer shifts missed 26 measured ones by 1.3 mm/s on average, of a range of 14."}, "notes": ["The parameters are for atoms at rest. Velocities are for the γ ray of 21.54 keV. The coupling is eQVzz, for the ground level's tabulated quadrupole moment Q of +903 mb (Stone, IAEA, INDC(NDS)-0833, 2021).", "Spin–orbit coupling is left out, which can move the gradients at and beside Eu. In our tests it moved some heavy elements' by next to nothing, and Bi's in Bi₂Se₃ by over half.", "The gradients are those of the magnetic state, whose order, uneven filling of the orbitals or slight distortion can give a site a gradient or an asymmetry that the structure's symmetry forbids.", "The remaining notes are on the crystal's structure and ground state.", "Nd is calculated as trivalent, with its 4f electrons held in the core, so their moment and levels are left out. Its PAW file is pslibrary's, regenerated with an added f projector that was set by agreement with VASP.", "r²SCAN can make the volume of a compound of divalent Eu 5% too small.", "r²SCAN puts europium's filled 4f states too high, so the real gap may be much wider than r²SCAN's.", "r²SCAN can choose the wrong magnetic order, or give one to a crystal that really has none."], "caution": "The crystal's structure or ground state is in some doubt; see the notes after the results.", "values": {"sites": {"Eu": {"isomer_shift_mm_per_s": -11.9, "quadrupole_coupling_mm_per_s": -4.59, "Vzz_1e21_V_per_m2": -3.66, "asymmetry": 0.35, "Vzz_axis": "along b"}}}, "structure": {"cell": {"a": 11.066, "b": 4.037, "c": 11.425}, "sites": [["Nd", "4c", 0.0136, 0.25, 0.1827], ["Eu", "4c", 0.1825, 0.25, 0.5056], ["Cu", "4c", 0.2571, 0.25, 0.7845], ["S", "4c", 0.1173, 0.25, 0.9413], ["S", "4c", 0.2787, 0.25, 0.1925], ["S", "4c", 0.4497, 0.25, 0.8615]], "relaxed_in": "r²SCAN", "starting_structure": "a calculated one from the Materials Project"}, "ground_state": {"method": "r²SCAN", "program": "our DFT code", "energy_above_hull_meV_per_atom": 0, "magnetic_order_without_the_4f_moments_of_Nd": "antiferromagnetic", "kind_of_order_is_decided_in_this_method": false}, "notes_on_the_results": {"notes": ["No hyperfine field is given, since in our tests at Eu and Gd its contact part was 3 to 8 times the whole measured field.", "The isomer shift is against EuF₃, from the density at the nucleus by a straight line that is fitted to the measured shifts of 26 sites. It spreads the shifts of Eu(II) about half as widely again as they are measured. For Eu(III) it has held only in oxides and a fluoride. Beside Cl and Br, r²SCAN left that ion partly divalent, and its shift 4 mm/s too low. We haven't compared this nucleus's calculated couplings with measured ones. Any hyperfine field from the 4f moments of Nd is left out.", "The remaining notes are on the crystal's structure and ground state.", "Learned potentials relaxed some other structures of this formula and put them higher, and DFT didn't calculate them, so one may still be lower.", "The magnetic order is undecided, since the lowest states are too close to rank with confidence."]}, "run_times": {"this_property": ["Our DFT code, r²SCAN single point with electric field gradients (24 atoms, 84 k-points, spin-polarised): 2.6 min on 16 vCPUs (AMD EPYC)."]}}